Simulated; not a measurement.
{"formula": "Sr3BiN", "space_group": "Pm-3m", "property": "band gap under pressure", "method": {"name": "r²SCAN+rVV10, from cells of slightly less and more volume with the shape and atoms relaxed, at 0 K", "program": "dft", "known_error": "In our tests of r²SCAN on nine mostly stiff crystals without moments, the gap's dE/d ln V was on average 1.0 eV from the measured one and its dE/dP 7 meV per GPa, though a soft crystal's error per GPa can be many times that."}, "notes": ["The remaining notes are on the crystal's structure and ground state.", "The ground state's two gaps alone don't show whether spin–orbit coupling has inverted the bands.", "Without spin–orbit coupling, the gap in r²SCAN+rVV10 of a compound of Pb, Bi or Po can be far wider than the real one, as it is in PbTe and Bi₂Te₃.", "With spin–orbit coupling a gap in r²SCAN+rVV10 is usually too narrow, unless the bands are inverted, so it needn't be nearer the real one than the gap without."], "caution": "Some of these results are doubtful; see the notes after them.", "values": {"gap_slope_with_pressure_meV_per_GPa": -35.0, "gap_slope_with_log_volume_eV": 1.73, "least_direct_gap_slope_with_log_volume_eV": 1.73, "hydrostatic_bulk_modulus_GPa": 49.4}, "structure": {"cell": {"a": 5.199}, "sites": [["Sr", "3c", 0, 0.5, 0.5], ["Bi", "1a", 0, 0, 0], ["N", "1b", 0.5, 0.5, 0.5]], "relaxed_in": "r²SCAN+rVV10", "starting_structure": "a calculated one from the Materials Project"}, "ground_state": {"method": "r²SCAN+rVV10", "program": "dft", "energy_above_hull_meV_per_atom": 0, "band_gap_eV": 0.54, "band_gap_with_spin_orbit_eV": 0.33, "magnetic_order": "none"}, "notes_on_the_results": {"notes": ["With 2% less and more volume (steps of 0.02 in ln V), and the shape and atoms relaxed, the pressure changes by +1.03 and −0.95 GPa, which is a bulk modulus of 49.4 GPa.", "The r²SCAN+rVV10 gap changes by −35 meV when squeezed and by +34 meV when stretched, so dE/d ln V is 1.73 eV and dE/dP is −35.0 meV per GPa.", "The gap stays direct, so the least direct gap has nearly the same slope.", "Spin–orbit coupling may invert the bands, and these values, which leave it out, could then be far off.", "The remaining notes are on the crystal's structure and ground state.", "Learned potentials relaxed some other structures of this formula and put them higher, and DFT didn't calculate them, so one may still be lower."]}, "run_times": {"this_property": ["r²SCAN+rVV10 relaxation in a fixed cell, 3 runs (5 atoms, 256 k-points, 1 step): 6 to 7 s each on 4 vCPUs (AMD EPYC), summing to 19 s.", "r²SCAN+rVV10 single point with band energies, 3 runs (5 atoms, 256 k-points, bands at 14 k-points): 5 s each on 4 vCPUs (AMD EPYC), summing to 15 s.", "Together these used 2.3 vCPU-minutes."]}}